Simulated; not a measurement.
{"formula": "Ba3MgSb2O9", "space_group": "P6_3/mmc", "property": "point defect", "of": {"defect": "Ni on Mg's site"}, "method": {"name": "HSE06 supercell at one k-point, with the atoms held where r²SCAN left them after a search in PBEsol, and corrected for its size", "program": "VASP 6.6.1, with our DFT code for the band gap and the permittivities, and pydefect 0.10.1 for the correction", "known_error": "Twelve levels of V to Ni in five semiconductors, none an oxide or halide, lay 0.2 eV too near the valence band on average and up to 0.75."}, "notes": ["Charges from +2 to −4 were calculated, in a supercell of 90 atoms whose images lie 10.1 Å apart. There, at one mean-value k-point, away from Γ, VASP relaxed 34 defect structures with PBEsol, and then, with r²SCAN, the best at each charge that the defect held. A relaxation stops, often at its first step in the second functional, once it is predicted to gain under 4 meV more in the first or 8 meV in the second, and that gain is counted. One that runs out of steps may have up to 50 meV left. The size correction (after Kumagai and Oba) uses a static permittivity of 16 to 20 by axis.", "VASP then ran HSE06 on seven of the defect's structures and on the perfect cell, with the atoms held. Those are the states that were stable in r²SCAN or might become so, with any other spin that lay lowest in PBEsol but that neither of the two could hold, and the hybrid hasn't tested any other charge. The valence-band top is the perfect cell's highest level, moved by r²SCAN's step from its k-point to the true top, and the gap of 4.8 eV is HSE06's by our DFT code. These values leave out spin–orbit coupling, which hardly changes the ground state's gap.", "An electron that might trap itself beside it wasn't sought.", "The remaining notes are on the crystal's structure and ground state.", "The gap in r²SCAN is typically 20 to 30% too narrow, by our tests."], "caution": "Some of these results are doubtful; see the notes after them.", "values": {"stable_charges": null, "transition_levels": null}, "structure": {"cell": {"a": 5.859, "c": 14.459}, "sites": [["Ba", "2b", 0, 0, 0.25], ["Ba", "4f", "1/3", "2/3", 0.0891], ["Mg", "2a", 0, 0, 0], ["Sb", "4f", "1/3", "2/3", 0.6512], ["O", "6h", 0.5185, 0.037, 0.25], ["O", "12k", 0.1692, 0.3384, 0.5837]], "relaxed_in": "r²SCAN", "starting_structure": "a measured one from the Crystallography Open Database"}, "ground_state": {"method": "r²SCAN", "program": "our DFT code", "energy_above_hull_meV_per_atom": 0, "magnetic_order": "none"}, "notes_on_the_results": {"notes": ["Its levels in HSE06 aren't settled, since not every run finished soundly.", "Counting from the valence-band top, the study from r²SCAN's energies, in the same gap, has (+2/+1) at 0.58 eV; (+1/0) at 0.84 eV; (0/−4) at 4.48 eV.", "These further numbers aren't settled. By HSE06's own states, at +2, +1, 0, −1, −3 and −4, (+1/0) lies 0.20 eV above the valence-band top, and (0/−4) lies 0.36 eV below the conduction-band bottom."]}, "run_times": {"this_property": ["Our DFT code, HSE06 single point with band energies (30 atoms, 32 k-points, bands at 1 k-point): 1.9 min on 16 vCPUs (AMD EPYC).", "Our DFT code, r²SCAN single point with band energies (30 atoms, 50 k-points, bands at 4 k-points): 24 s on 4 vCPUs (AMD EPYC).", "Our DFT code, r²SCAN DFPT Γ-point phonons, permittivity and Born charges with their ground state (30 atoms, 32 k-points, further k-points of its own for the field's response): 2.5 min on 16 vCPUs (Intel Xeon).", "pydefect, finite-size charge corrections, 41 runs: 2 to 5 s each on 4 vCPUs, summing to 1.7 min.", "Its runs, timed or not, include those on the perfect crystal, and the semilocal search for the defect's structures."]}}